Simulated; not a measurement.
{"formula": "Ga3Al2P3S3", "space_group": "Pmm2", "property": "infrared spectrum", "method": {"name": "r²SCAN, from the harmonic vibrations at Γ and the Born charges", "program": "dft", "known_error": "In our tests of r²SCAN on 200 measured infrared and Raman lines of 41 crystals, half of the frequencies were within 1.6% and nine in ten within 7%, soft ones worst, but no intensity was compared with a measurement."}, "notes": ["By symmetry, the optical modes are 4A2, seen in Raman spectra alone; and 10A1 + 6B1 + 10B2, seen in both Raman and infrared spectra.", "Only a few kinds of bond are examined in naming a mode's motion, so it may also stretch others.", "The lines are at their harmonic, transverse frequencies. Stability away from Γ wasn't calculated. Intensities are areas, averaged over directions and for a mole of the formula as it's written. A relative one has the largest as 100, and is null where symmetry forbids the line. Brackets give the direction of the field that is absorbed. Only the main shares of the kinetic energy are given.", "The remaining notes are on the crystal's structure and ground state.", "The gap in r²SCAN is typically 20 to 30% too narrow, by our tests."], "caution": "Some of these results are doubtful; see the notes after them.", "values": {"infrared_active_lines": 26, "strongest_line_cm-1": 517, "its_intensity_km_per_mol": 863, "total_intensity_km_per_mol": 4497, "highest_polar_longitudinal_frequency_cm-1": 552, "lines": [{"frequency_cm-1": 70, "symmetry": "A2", "relative_intensity": null, "raman_active": true, "kinetic_energy": "Ga 45%, S 21%, Al 17%"}, {"frequency_cm-1": 82, "symmetry": "B1 (∥ a)", "relative_intensity": 3, "raman_active": true, "kinetic_energy": "S 73%, Ga 17%"}, {"frequency_cm-1": 92, "symmetry": "B2 (∥ b)", "relative_intensity": 0, "raman_active": true, "kinetic_energy": "Ga 38%, S 30%, Al 18%"}, {"frequency_cm-1": 106, "symmetry": "B1 (∥ a)", "relative_intensity": 0, "raman_active": true, "kinetic_energy": "Ga 62%, P 17%, S 17%"}, {"frequency_cm-1": 121, "symmetry": "B2 (∥ b)", "relative_intensity": 0, "raman_active": true, "kinetic_energy": "Ga 66%"}, {"frequency_cm-1": 121, "symmetry": "A1 (∥ c)", "relative_intensity": 1, "raman_active": true, "kinetic_energy": "Ga 54%, S 28%"}, {"frequency_cm-1": 123, "symmetry": "B1 (∥ a)", "relative_intensity": 1, "raman_active": true, "kinetic_energy": "S 37%, Al 32%, Ga 25%"}, {"frequency_cm-1": 126, "symmetry": "A2", "relative_intensity": null, "raman_active": true, "kinetic_energy": "Al 33%, Ga 31%, S 29%"}, {"frequency_cm-1": 141, "symmetry": "A1 (∥ c)", "relative_intensity": 3, "raman_active": true, "kinetic_energy": "S 50%, Ga 37%"}, {"frequency_cm-1": 166, "symmetry": "B2 (∥ b)", "relative_intensity": 0, "raman_active": true, "kinetic_energy": "S 42%, Ga 39%, Al 15%"}, {"frequency_cm-1": 187, "symmetry": "A1 (∥ c)", "relative_intensity": 4, "raman_active": true, "kinetic_energy": "Ga 33%, S 33%, Al 23%"}, {"frequency_cm-1": 188, "symmetry": "B2 (∥ b)", "relative_intensity": 1, "raman_active": true, "kinetic_energy": "S 39%, Ga 35%, Al 17%"}, {"frequency_cm-1": 229, "symmetry": "A1 (∥ c)", "relative_intensity": 2, "raman_active": true, "kinetic_energy": "Ga 58%, S 35%"}, {"frequency_cm-1": 296, "symmetry": "B2 (∥ b)", "relative_intensity": 17, "raman_active": true, "kinetic_energy": "Ga 30%, S 28%, Al 23%"}, {"frequency_cm-1": 297, "symmetry": "A1 (∥ c)", "relative_intensity": 0, "raman_active": true, "kinetic_energy": "P 35%, Ga 29%, Al 24%"}, {"frequency_cm-1": 346, "symmetry": "B2 (∥ b)", "relative_intensity": 28, "raman_active": true, "kinetic_energy": "S 73%", "motion": "stretches Ga–S"}, {"frequency_cm-1": 352, "symmetry": "A1 (∥ c)", "relative_intensity": 23, "raman_active": true, "kinetic_energy": "S 82%", "motion": "stretches Ga–S"}, {"frequency_cm-1": 358, "symmetry": "B2 (∥ b)", "relative_intensity": 14, "raman_active": true, "kinetic_energy": "P 79%, Ga 16%"}, {"frequency_cm-1": 362, "symmetry": "A1 (∥ c)", "relative_intensity": 11, "raman_active": true, "kinetic_energy": "P 85%"}, {"frequency_cm-1": 364, "symmetry": "B1 (∥ a)", "relative_intensity": 0, "raman_active": true, "kinetic_energy": "P 64%, Ga 21%"}, {"frequency_cm-1": 369, "symmetry": "A2", "relative_intensity": null, "raman_active": true, "kinetic_energy": "S 44%, Al 40%", "motion": "stretches Al–S"}, {"frequency_cm-1": 369, "symmetry": "B1 (∥ a)", "relative_intensity": 90, "raman_active": true, "kinetic_energy": "S 42%, Al 39%, P 15%", "motion": "stretches Al–S"}, {"frequency_cm-1": 372, "symmetry": "A2", "relative_intensity": null, "raman_active": true, "kinetic_energy": "P 62%, Ga 21%"}, {"frequency_cm-1": 374, "symmetry": "B1 (∥ a)", "relative_intensity": 76, "raman_active": true, "kinetic_energy": "P 71%, Ga 25%"}, {"frequency_cm-1": 377, "symmetry": "A1 (∥ c)", "relative_intensity": 41, "raman_active": true, "kinetic_energy": "P 71%, Ga 19%"}, {"frequency_cm-1": 386, "symmetry": "B2 (∥ b)", "relative_intensity": 0, "raman_active": true, "kinetic_energy": "P 74%, Ga 16%"}, {"frequency_cm-1": 416, "symmetry": "B2 (∥ b)", "relative_intensity": 44, "raman_active": true, "kinetic_energy": "P 53%, Al 35%"}, {"frequency_cm-1": 439, "symmetry": "A1 (∥ c)", "relative_intensity": 42, "raman_active": true, "kinetic_energy": "P 49%, Al 46%"}, {"frequency_cm-1": 506, "symmetry": "A1 (∥ c)", "relative_intensity": 16, "raman_active": true, "kinetic_energy": "Al 71%, S 26%", "motion": "stretches Al–S"}, {"frequency_cm-1": 517, "symmetry": "B2 (∥ b)", "relative_intensity": 100, "raman_active": true, "kinetic_energy": "Al 53%, S 46%", "motion": "stretches Al–S"}]}, "structure": {"cell": {"a": 3.784, "b": 11.364, "c": 5.423}, "sites": [["Ga", "1a", 0, 0, 0], ["Ga", "2h", 0.5, 0.1678, 0.492], ["Al", "2g", 0, 0.344, 0.9824], ["P", "1c", 0.5, 0, 0.7445], ["P", "2g", 0, 0.1737, 0.2393], ["S", "1b", 0, 0.5, 0.2175], ["S", "2h", 0.5, 0.3362, 0.7348]], "relaxed_in": "r²SCAN", "starting_structure": "a calculated one, made by putting other elements into a structure from the Materials Project or the Crystallography Open Database and relaxing it with the learned potential PET-OMat"}, "ground_state": {"method": "r²SCAN", "program": "dft", "energy_above_hull_meV_per_atom": 37, "magnetic_order": "none"}, "notes_on_the_results": {"notes": ["The second strongest line, at 369 cm⁻¹, is 90% as strong as the strongest, so a small error could make them change places.", "The Born charges, as means over directions and each element's atoms, are 2.08 for Ga, 2.67 for Al, −1.86 for P and −2.01 for S. A line's dipole needn't follow from the mean Born charges, since their principal values run from 1.53 to 2.40 for Ga, from 2.12 to 3.22 for Al, from −2.05 to −1.43 for P and from −3.62 to −1.08 for S."]}, "run_times": {"this_property": ["r²SCAN DFPT Γ-point phonons, permittivity and Born charges with their ground state (11 atoms, 64 k-points, further k-points of its own for the field's response): 59 s on 16 vCPUs (Intel Xeon)."]}}